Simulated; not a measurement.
{"formula": "PdGeSeS2", "space_group": "C2/m", "property": "point defect", "of": {"defect": "Se on S's site", "site": ["S", "4i", 0.1294, 0, 0.9646]}, "method": {"name": "HSE06 supercell at one k-point, with the atoms held where r²SCAN+rVV10 left them after a search in PBEsol, and corrected for its size", "program": "VASP 6.6.1, with our DFT code for the band gap and the permittivities, and pydefect 0.10.1 for the correction"}, "notes": ["Charges from +2 to −2 were calculated, in a supercell of 50 atoms whose images lie 10.1 Å apart. There, at one mean-value k-point, away from Γ, VASP relaxed 15 defect structures with PBEsol, and then, with r²SCAN+rVV10, the best at each charge that the defect held. A relaxation stops, often at its first step in the second functional, once it is predicted to gain under 4 meV more in the first or 8 meV in the second, and that gain is counted. One that runs out of steps may have up to 50 meV left. The size correction (after Kumagai and Oba) uses a static permittivity of 6.4 to 11.7 by axis. Of two sites it is on the one that is lowest at a charge of 0, by 0.07 eV in PBEsol. Its other charges were started only there, and on another site its levels may differ.", "VASP then ran HSE06 on one of the defect's structures and on the perfect cell, with the atoms held. Those are the states that were stable in r²SCAN or might become so, and the hybrid hasn't tested any other charge. The valence-band top is the perfect cell's highest level, moved by r²SCAN's step from its k-point to the true top, and the gap of 2.0 eV is HSE06's by our DFT code.", "An electron that might trap itself beside it wasn't sought. Only the nearest neighbours are listed, so longer bonds may be left out.", "The remaining notes are on the crystal's structure and ground state.", "The gap in r²SCAN+rVV10 is typically 20 to 30% too narrow, by our tests."], "structure": {"cell": {"a": 14.324, "b": 3.502, "c": 9.364, "beta": 107.33}, "sites": [["Pd", "4i", 0.1174, 0, 0.4823], ["Ge", "4i", 0.4152, 0, 0.1904], ["Se", "4i", 0.4118, 0, 0.7071], ["S", "4i", 0.1294, 0, 0.9646], ["S", "4i", 0.3251, 0, 0.3476]], "relaxed_in": "r²SCAN+rVV10", "starting_structure": "a calculated one from the Open Quantum Materials Database"}, "values": {"host_band_gap_eV": 2.04, "stable_charges": [0], "transition_levels": []}, "ground_state": {"method": "r²SCAN+rVV10", "program": "our DFT code", "energy_above_hull_meV_per_atom": 2, "magnetic_order": "none"}, "notes_on_the_results": {"notes": ["The defect is neutral at every Fermi level, with no level found in the gap. No positive state was found to be stable in the gap. No negative state was found to be stable in the gap.", "Counting from the valence-band top, the study from r²SCAN+rVV10's energies, in the same gap, has no level in the gap.", "At a charge of 0, it has 2 Ge at 2.37 Å, where S had 2 Ge at 2.24 Å."], "on_the_method": {"known_error": "This sort of defect wasn't checked systematically, but donors' levels deeper than 0.1 eV were 0.3 eV from measured ones on average, and anion vacancies' 0.5 eV."}}, "run_times": {"this_property": ["Our DFT code, r²SCAN single point, 2 runs (10 atoms): 11 s (60 k-points) and 23 s (225 k-points) on 4 vCPUs (AMD EPYC).", "Our DFT code, r²SCAN single point with band energies (10 atoms, 60 k-points, bands at 104 k-points): 9 s on 16 vCPUs (AMD EPYC).", "Our DFT code, r²SCAN single point with band energies, 2 runs (10 atoms, 60 k-points): 13 s (bands at 26 k-points) and 16 s (bands at 32 k-points) on 4 vCPUs (AMD EPYC).", "Our DFT code, HSE06 single point with band energies (10 atoms, 60 k-points, bands at 5 k-points): 2.2 min on 16 vCPUs (Intel Xeon).", "Our DFT code, r²SCAN single point with band energies (10 atoms, 96 k-points, bands at 4 k-points): 10 s on 4 vCPUs (Intel Xeon).", "Our DFT code, r²SCAN DFPT Γ-point phonons, permittivity and Born charges with their ground state (10 atoms, 60 k-points, further k-points of its own for the field's response): 56 s on 16 vCPUs (Intel Xeon).", "pydefect, finite-size charge corrections, 11 runs: 2 s each on 4 vCPUs (Intel Xeon), summing to 22 s.", "Its runs, timed or not, include those on the perfect crystal, and the semilocal search for the defect's structures."]}}